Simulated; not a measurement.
{"formula": "Sc2Zr2N3", "space_group": "C2/m", "property": "Bader charges", "method": {"name": "r²SCAN, with Bader's analysis of the density", "program": "our DFT code", "known_error": "In our tests on over 100 crystals, our DFT code's and VASP's mean charges of an element differed by 0.01 e in the median, and by about 0.3 e at most, in perchlorates, where our DFT code's match a calculation with all the electrons."}, "notes": ["A Bader charge is not an oxidation state: in a salt it's usually smaller, and in an alloy it also counts how the atoms share the space.", "Our own script averages the atoms' charges, and gives any maximum of the density on a bond between two like atoms of a non-metal or metalloid to those atoms.", "Electrons between the atoms, as in an electride, count as an atom's unless the density has a maximum there."], "values": {"mean_charges_e": {"Sc": 1.67, "Zr": 1.28, "N": -1.97}, "mean_basin_volumes_Å3": {"Sc": 9.9, "Zr": 17.1, "N": 13.6}}, "structure": {"cell": {"a": 10.711, "b": 3.237, "c": 5.571, "beta": 101.11}, "sites": [["Sc", "4i", 0.3734, 0, 0.1184], ["Zr", "4i", 0.1334, 0, 0.3643], ["N", "2a", 0, 0, 0], ["N", "4i", 0.2491, 0, 0.7554]], "relaxed_in": "r²SCAN", "starting_structure": "a calculated one from the Alexandria database"}, "ground_state": {"method": "r²SCAN", "program": "our DFT code", "energy_above_hull_meV_per_atom": 77, "magnetic_order": "none"}, "run_times": {"this_property": ["Our DFT code, r²SCAN single point with Bader charges (7 atoms, 972 k-points): 10 s on 16 vCPUs (AMD EPYC)."]}}